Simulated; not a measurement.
{"formula": "Li2CO3", "space_group": "P6_3/mcm", "property": "electric field gradients and quadrupole couplings", "method": {"name": "r²SCAN", "program": "dft", "known_error": "In our tests on 74 crystals, 83 quadrupole couplings of various elements lay typically 10% from the measured ones, and within 25% four times in five, though small ones can be far off."}, "notes": ["The gradients are for atoms at rest. Vzz is the tensor's principal value of largest size. A coupling is the size of eQVzz/h, for the isotope's tabulated quadrupole moment Q (Stone, IAEA, INDC(NDS)-0833, 2021).", "The remaining notes are on the crystal's structure and ground state.", "A real form can lie above another if it is made at high pressure or temperature. DFT can also misrank two forms, as r²SCAN puts rutile above anatase, and hcp Co above bcc.", "The gap in r²SCAN is typically 20 to 30% too narrow, by our tests."], "caution": "Some of these results are doubtful; see the notes after them.", "structure": {"cell": {"a": 4.587, "c": 5.296}, "sites": [["Li", "4d", "1/3", "2/3", 0], ["C", "2a", 0, 0, 0.25], ["O", "6g", 0.2813, 0, 0.25]], "relaxed_in": "r²SCAN", "starting_structure": "a calculated one from the Materials Project"}, "values": {"sites": {"Li": {"Vzz_1e21_V_per_m2": -0.102, "asymmetry": 0.0, "Vzz_axis": "along c", "isotope": "7Li", "quadrupole_coupling_size_MHz": 0.099, "highest_NQR_line_MHz": 0.05}, "C": {"Vzz_1e21_V_per_m2": 3.34, "asymmetry": 0.0}, "O": {"Vzz_1e21_V_per_m2": -12.7, "asymmetry": 0.99, "isotope": "17O", "quadrupole_coupling_size_MHz": 7.84, "highest_NQR_line_MHz": 2.08}}}, "ground_state": {"method": "r²SCAN", "program": "dft", "energy_above_hull_meV_per_atom": 47, "magnetic_order": "none"}, "notes_on_the_results": {"notes": ["Where the asymmetry is near 1, Vzz's sign and axis say little.", "The remaining notes are on the crystal's structure and ground state.", "The crystal lies 47 meV per atom above another structure of this formula, a measured one (COD 9009642) in space group C2/c."]}, "run_times": {"this_property": ["r²SCAN single point with electric field gradients (12 atoms, 448 k-points): 4 s on 4 vCPUs (AMD EPYC)."]}}